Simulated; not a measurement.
{"formula": "V6O11", "space_group": "Cmcm", "property": "magnetic ground state among collinear orders", "method": {"name": "r²SCAN+U (U = 1 eV on V)", "program": "dft", "known_error": "On oxides and halides with a U in our tests, it told rightly whether a magnet has a net moment or is an antiferromagnet in 158 of 184, missed measured ordered moments by 0.3 μB on average, and gave an order to 10 of 11 that really have none. Its competing phases and elements may have used one too. Put on one zero, their energies agreed within 0.13 meV per atom in nine of ten, but about one magnetic run in fifty ended in another state."}, "notes": ["The moments are spins alone, and a site's is that within a sphere whose radius is about 0.4 of its atom's shortest bond.", "A label such as V1 counts that element's sites, in the structure's order.", "The polarisation is averaged over about 0.1 eV."], "caution": "Some of these results are doubtful; see the notes after them.", "structure": {"cell": {"a": 5.66, "b": 10.011, "c": 13.162}, "sites": [["V", "4a", 0, 0, 0], ["V", "4c", 0, 0.1694, 0.25], ["V", "8d", 0.25, 0.25, 0], ["V", "8f", 0, 0.5009, 0.1488], ["O", "4c", 0, 0.3396, 0.25], ["O", "8f", 0, 0.1647, 0.0867], ["O", "8f", 0, 0.3264, 0.5762], ["O", "8g", 0.2278, 0.5712, 0.25], ["O", "16h", 0.246, 0.0847, 0.5748]], "relaxed_in": "r²SCAN+U (U = 1 eV on V)", "starting_structure": "a calculated one from the Alexandria database"}, "values": {"magnetic_order": "ferromagnetic", "kind_of_order_is_decided_in_this_method": true, "net_moment_μB_per_formula_unit": 8.0, "magnetisation_T": 0.5, "site_moments_μB": {"V1": 0.94, "V2": 0.83, "V3": 1.02, "V4": 1.36, "O1": -0.08, "O3": -0.08, "O4": -0.04, "O5": -0.06}, "spin_polarisation_at_fermi_level_percent": 100, "whole_band_gap_of_the_insulating_spin_eV": 2.92, "list_of_orders": [{"order": "parallel spins", "energy_meV_per_magnetic_atom": 0}, {"order": "spins opposed in all of the V4–V4 pairs at 2.66 Å, none of the V1–V3 pairs at 2.88 Å, half of the V2–V4 pairs at 3.55 Å and half at 3.58 Å", "energy_meV_per_magnetic_atom": 8.4}, {"order": "spins opposed in none of the V4–V4 pairs at 2.66 Å, all of the V1–V3 pairs at 2.88 Å, none of the V2–V4 pairs at 3.55 Å and none at 3.58 Å", "energy_meV_per_magnetic_atom": 11.5}, {"order": "spins opposed in none of the V4–V4 pairs at 2.66 Å, none of the V1–V3 pairs at 2.88 Å, all of the V2–V4 pairs at 3.55 Å and all at 3.58 Å", "energy_meV_per_magnetic_atom": 19.6}]}, "ground_state": {"method": "r²SCAN+U", "program": "dft", "energy_above_hull_meV_per_atom": 54}, "notes_on_the_results": {"notes": ["By their coarse meshes of k-points, the list's energies can be several meV off.", "Another structure of this formula, one from the Materials Project in space group P-1, lies 52 meV per atom below the crystal.", "The pairs that O bridges at over 140° are V–O–V at 3.58 Å (140°).", "This is the lowest state found from 22 collinear starts. The list's distances and energies, per V, are from rougher runs with fewer k-points, on the structure relaxed from parallel spins. With the two compared states relaxed and with the full k-points, the best other state lies 7.6 meV per V higher. The list leaves out further states, from +29 up.", "The electrons with a U may settle in several states, and this is the lowest that a search found in this cell.", "It is a half-metal, with its gap in the minority spin.", "The crystal comes out as a metal with its U, which suits insulators: a U favours moments, and an order of charges or orbitals that would open a gap can be missed."]}}